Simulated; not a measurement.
{"formula": "Cu3MgNi4O12", "space_group": "Im-3", "property": "orbital make-up of the electronic states", "method": {"name": "r²SCAN+U (U = 3 eV on Cu and 2.4 eV on Ni), with Löwdin's projections of the states", "program": "our DFT code", "known_error": "In our tests on eleven compounds of Cr to Ni, VASP's U, which acts on other orbitals than our DFT code's, gave the d states 1 to 9 points more of the valence edge, in one made the lowest empty state another band's, and moved the d states' centre up by up to 0.4 eV and the anion's p down by up to 0.6 in the five where those were compared, while another choice of orbitals often changes a share by 10 to 60% of itself."}, "notes": ["Our DFT code projects the states on free atoms' orbitals, made orthogonal by Löwdin's method, and our own script averages over energy, so counts and shares are approximate.", "A shell's centre is the mean energy of the middle 80% of its filled states, over all its element's atoms, and its marks are the means around their 10% and 90% points. Its count includes its share of the bonds, so a formally empty shell has one too.", "What a shell has below the lowest energy that is counted, as in the 2s bands of N, O and F, is left out, so its count can be short.", "Energies are from the Fermi level, and states are counted down to −12 eV. A shell may have gaps between its marks, so its centre is a mean and needn't be a level. Weight in a distant band can pull a mark far out, and the centre too.", "The U lowers the filled states of the shell that it acts on and raises the empty ones, so these figures depend on its size.", "Densities of states are of both spins, and are converged to about 5%, except beside narrow peaks and in dips. Those at the Fermi level are averaged over about 0.1 eV, so beside a steep edge they take in its tail.", "The rest of the states lies in shells that aren't named, such as most elements' outer s, or in no orbital, as between the atoms. Most metals' empty p shells aren't projected on, so their neighbours' counts and shares take in part of that weight.", "The remaining notes are on the crystal's structure and ground state.", "r²SCAN+U can choose the wrong magnetic order, or give one to a crystal that really has none."], "caution": "The crystal's structure or ground state is in some doubt; see the notes after the results.", "values": {"filled_shells": {"Cu 3d": {"electrons_per_atom": 9.1, "centre_eV": -4.2, "lower_mark_eV": -6.3, "upper_mark_eV": -2.3}, "Ni 3d": {"electrons_per_atom": 8.0, "centre_eV": -3.84, "lower_mark_eV": -6.3, "upper_mark_eV": -1.4}, "O 2p": {"electrons_per_atom": 5.0, "centre_eV": -3.47, "lower_mark_eV": -6.5, "upper_mark_eV": -0.7}}, "states_at_the_fermi_level_per_eV_per_atom": 0.18, "mean_states_per_eV_per_atom_in_ranges_from_the_fermi_level": {"−1.5 to 0 eV": 0.66, "−0.3 to 0 eV": 0.29, "0 to 0.3 eV": 0.16, "0 to 1.5 eV": 0.29}, "shares_at_the_fermi_level_percent": {"O 2p": 68, "Ni 3d": 24, "Cu 3d": 5, "the rest": 4}, "states_at_the_fermi_level_per_eV_per_atom_of_its_element": {"Cu 3d": 0.054, "Ni 3d": 0.21, "O 2p": 0.2}}, "structure": {"cell": {"a": 7.116}, "sites": [["Cu", "6b", 0, 0.5, 0.5], ["Mg", "2a", 0, 0, 0], ["Ni", "8c", 0.25, 0.25, 0.25], ["O", "24g", 0, 0.1721, 0.3054]], "relaxed_in": "r²SCAN+U (U = 3 eV on Cu and 2.4 eV on Ni)", "starting_structure": "a calculated one from the Alexandria database"}, "ground_state": {"method": "r²SCAN+U", "program": "our DFT code", "energy_above_hull_meV_per_atom": 128, "magnetic_order": "ferromagnetic"}, "notes_on_the_results": {"notes": ["Within 1.5 eV of the Fermi level the density of states, per eV and atom and averaged over about 0.1 eV, is highest (1.05) at −0.55 eV. It stays above half of that from −1.78 to −0.38 eV, which reaches beyond those 1.5 eV. Within 1.5 eV of the Fermi level it is lowest (0.14) at +0.80 eV.", "The remaining notes are on the crystal's structure and ground state.", "The electrons with a U may settle in several states, and this is the lowest that a search found in this cell.", "The crystal comes out as a metal with its U, which suits insulators: a U favours moments, and an order of charges or orbitals that would open a gap can be missed."]}, "run_times": {"this_property": ["Our DFT code, r²SCAN+U single point with density of states (20 atoms, 7×7×7 k-mesh, 13×13×13 k-mesh for the density of states, spin-polarised): 34 s on 16 vCPUs (AMD EPYC)."]}}